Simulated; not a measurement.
{"formula": "La2MgAg", "space_group": "P4/mmm", "property": "orbital make-up of the electronic states", "method": {"name": "r²SCAN, with Löwdin's projections of the states", "program": "our DFT code", "known_error": "In our tests on 61 crystals, our DFT code and VASP agreed within 0.05 eV on a centre and 1 point on a share nine times in ten, but another choice of orbitals often changes a share by 10 to 60% of itself, and typically moves a centre by 0.1 eV, or by 0.3 for an early metal's d and 0.7 for a metal's p."}, "notes": ["Our DFT code projects the states on free atoms' orbitals, made orthogonal by Löwdin's method, and our own script averages over energy, so counts and shares are approximate.", "A shell's centre is the mean energy of the middle 80% of its filled states, over all its element's atoms, and its marks are the means around their 10% and 90% points. Its count includes its share of the bonds, so a formally empty shell has one too.", "Energies are from the Fermi level, and states are counted down to −12 eV, or −17 for La 5d. A shell may have gaps between its marks, so its centre is a mean and needn't be a level. Weight in a distant band can pull a mark far out, and the centre too.", "Densities of states are of both spins, and are converged to about 5%, except beside narrow peaks and in dips. Those at the Fermi level are averaged over about 0.1 eV, so beside a steep edge they take in its tail.", "The rest of the states lies in shells that aren't named, such as most elements' outer s, or in no orbital, as between the atoms. Most metals' empty p shells aren't projected on, so their neighbours' counts and shares take in part of that weight.", "The d shell of La is wide enough to take in part of the neighbours' states, so its weight in the filled states and at the Fermi level can be too high.", "The f shell of La is empty in the free atom, so its count is mixed in from other states, and its weight in the filled states and at the Fermi level depends much on the projection."], "caution": "The crystal's structure or ground state is in some doubt; see the notes after the results.", "structure": {"cell": {"a": 5.482, "c": 3.93}, "sites": [["La", "2e", 0, 0.5, 0.5], ["Mg", "1a", 0, 0, 0], ["Ag", "1c", 0.5, 0.5, 0]], "relaxed_in": "r²SCAN", "starting_structure": "a calculated one from the Alexandria database"}, "values": {"filled_shells": {"La 5d": {"electrons_per_atom": 2.5, "centre_eV": -1.28, "lower_mark_eV": -3.4, "upper_mark_eV": -0.2}, "La 4f": {"electrons_per_atom": 0.1, "centre_eV": -0.93, "lower_mark_eV": -3.9, "upper_mark_eV": -0.1}, "Ag 4d": {"electrons_per_atom": 9.7, "centre_eV": -4.76, "lower_mark_eV": -4.9, "upper_mark_eV": -4.6}}, "states_at_the_fermi_level_per_eV_per_atom": 1.01, "mean_states_per_eV_per_atom_in_ranges_from_the_fermi_level": {"−1.5 to 0 eV": 0.79, "−0.3 to 0 eV": 1.01, "0 to 0.3 eV": 0.98, "0 to 1.5 eV": 1.17}, "shares_at_the_fermi_level_percent": {"La 5d": 76, "La 4f": 6, "Ag 4d": 2, "the rest": 16}, "states_at_the_fermi_level_per_eV_per_atom_of_its_element": {"La 5d": 1.52, "La 4f": 0.11, "Ag 4d": 0.098}}, "ground_state": {"method": "r²SCAN", "program": "our DFT code", "energy_above_hull_meV_per_atom": 55, "magnetic_order": "ferromagnetic", "kind_of_order_is_decided_in_this_method": false}, "notes_on_the_results": {"notes": ["Within 1.5 eV of the Fermi level the density of states, per eV and atom and averaged over about 0.1 eV, is highest (1.99) at the upper end of that range. Within 1.5 eV of the Fermi level it is lowest (0.27) at the lower end of that range.", "The remaining notes are on the crystal's structure and ground state.", "Another structure of this formula, one from Alexandria in space group P4/mmm too but with its atoms arranged differently, lies 36 meV per atom below the crystal.", "The magnetic order is undecided, since the lowest states are too close to rank with confidence. DFT often gives a metal weak moments that the real one lacks, so this one's may not be real."]}, "run_times": {"this_property": ["Our DFT code, r²SCAN single point with density of states (4 atoms, 441 k-points, 2,448-point k-mesh for the density of states, spin-polarised): 25 s on 16 vCPUs (Intel Xeon)."]}}